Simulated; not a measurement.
{"formula": "Na2NpO4", "space_group": "Pbam", "property": "orbital make-up of the electronic states", "method": {"name": "r²SCAN+U (U = 1 eV on Np), with Löwdin's projections of the states", "program": "dft", "known_error": "We haven't tested it with a U on an f shell, and without a U another choice of orbitals often changes a share by 10 to 60% of itself, and typically moves a centre by 0.1 eV, or by 0.3 for an early metal's d and 0.7 for a metal's p."}, "notes": ["The DFT code projects the states on free atoms' orbitals, made orthogonal by Löwdin's method, and our own script averages over energy, so counts and shares are approximate.", "A shell's centre is the mean energy of the middle 80% of its filled states, over all its element's atoms, and its marks are the means around their 10% and 90% points. Its count includes its share of the bonds, so a formally empty shell has one too.", "What a shell has below the lowest energy that is counted, as in the 2s bands of N, O and F, is left out, so its count can be short.", "Energies are from the valence-band top, and states are counted down to −12 eV. A shell may have gaps between its marks, so its centre is a mean and needn't be a level. Weight in a distant band can pull a mark far out, and the centre too.", "The U lowers the filled states of the shell that it acts on and raises the empty ones, so these figures depend on its size.", "In reality the 5f states of Np are much changed by spin–orbit coupling and by correlation, which are left out, so their figures are only a rough guide.", "The shares of the highest filled and the lowest empty state are means over any states that are degenerate with them. Those within 0.3 eV can differ, since a flatter band nearby can outweigh that state.", "The rest of the states lies in shells that aren't named, such as most elements' outer s, or in no orbital, as between the atoms. Most metals' empty p shells aren't projected on, so their neighbours' counts and shares take in part of that weight.", "The d shell of Np is wide enough to take in part of the neighbours' states, so its weight in the filled states can be too high.", "The remaining notes are on the crystal's structure and ground state.", "The ground state's moments on neptunium are the spins alone, without the orbital moments that spin–orbit coupling brings. The real moments on neptunium, and their order, may be quite different, or they may vanish.", "With spin–orbit coupling a gap in r²SCAN+U is usually too narrow, so it needn't be nearer the real one than the gap without.", "r²SCAN+U can choose the wrong magnetic order, or give one to a crystal that really has none."], "caution": "The crystal's structure or ground state is in some doubt; see the notes after the results.", "values": {"filled_shells": {"Np 6d": {"electrons_per_atom": 1.7, "centre_eV": -3.47, "lower_mark_eV": -4.3, "upper_mark_eV": -2.0}, "Np 5f": {"electrons_per_atom": 3.6, "centre_eV": -1.58, "lower_mark_eV": -3.1, "upper_mark_eV": -0.3}, "O 2p": {"electrons_per_atom": 4.6, "centre_eV": -2.37, "lower_mark_eV": -3.9, "upper_mark_eV": -0.9}}, "shares_within_0.3_eV_of_the_valence_band_top_percent": {"Np 5f": 60, "O 2p": 36, "the rest": 4}, "shares_within_0.3_eV_of_the_conduction_band_bottom_percent": {"Np 5f": 91, "O 2p": 7, "Np 6d": 1, "the rest": 2}, "shares_of_the_highest_filled_state_percent": {"O 2p": 55, "Np 5f": 39, "the rest": 6}, "shares_of_the_lowest_empty_state_percent": {"Np 5f": 90, "O 2p": 8, "the rest": 2}}, "structure": {"cell": {"a": 5.697, "b": 9.621, "c": 3.476}, "sites": [["Na", "4g", 0.062, 0.3172, 0], ["Np", "2b", 0, 0, 0.5], ["O", "4g", 0.2126, 0.0541, 0], ["O", "4h", 0.1393, 0.8217, 0.5]], "relaxed_in": "r²SCAN+U (U = 1 eV on Np)", "starting_structure": "a calculated one from the Open Quantum Materials Database"}, "ground_state": {"method": "r²SCAN+U", "program": "dft", "energy_above_hull_meV_per_atom": 0, "magnetic_order": "antiferromagnetic"}, "notes_on_the_results": {"notes": ["The remaining notes are on the crystal's structure and ground state.", "The electrons with a U may settle in several states, and this is the lowest that a search found in this cell."]}, "run_times": {"this_property": ["r²SCAN+U single point with density of states (28 atoms, 60 k-points, 480-point k-mesh for the density of states, spin-polarised): 1.7 min on 16 vCPUs (Intel Xeon)."]}}